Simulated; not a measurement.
{"formula": "Ti2MoPt", "space_group": "Fm-3m", "property": "optical response and colour of a metal", "method": {"name": "r²SCAN", "program": "dft", "known_error": "In our tests on 21 metals, its reflectance near 633 nm missed the measured one by 4 percentage points in the median, but by 19 to 28 in copper, TiN and AuAl₂, and in an earlier test by 38 in VN."}, "notes": ["The spectrum is that of independent particles, without local fields or spin–orbit coupling. The free electrons' damping isn't calculated, but taken as 0.1 eV. The transitions between bands are smeared by 0.1 eV, and their lifetimes, which would smooth peaks and dips, are left out.", "A reflectance is a flat surface's at normal incidence, and the colour is that of its mirror reflection in daylight. They and ε are means over polarisations. The film is free-standing and has that mean ε, and the sunlight is AM1.5G. The sphere is far smaller than the wavelength, and a value for a range is a mean over photon energy. The dip is the lowest clear local minimum from 390 to 750 nm, and its place is only rough.", "The lowest plasmon is taken as the first energy at which ε₁ rises through zero with an ε₂ under 2, or under 5 if that zero is sharp. The strongest peak of energy loss can lie far higher. Over 8 eV ε₁ often grazes zero, so the plasmon can be many eV wide, and another zero could have counted. Its energy hasn't been tested against measurement."], "structure": {"cell": {"a": 6.258}, "sites": [["Ti", "8c", 0.25, 0.25, 0.25], ["Mo", "4a", 0, 0, 0], ["Pt", "4b", 0.5, 0.5, 0.5]], "relaxed_in": "r²SCAN", "starting_structure": "a calculated one from the Open Quantum Materials Database"}, "values": {"unscreened_plasma_energy_of_free_electrons_eV": 3.38, "lowest_plasmon_eV": 13.47, "interband_onset_eV": null, "reflectance_percent": {"450 nm": 65, "550 nm": 67, "633 nm": 58, "650 nm": 57}, "permittivity_at_633_nm": {"ε1": 18, "ε2": 34}, "dip_in_reflectance": {"wavelength_nm": 690, "reflectance_percent": 56}, "interband_ε2": {"0.5 eV": 39, "0.75 eV": 46, "1 eV": 39, "1.25 eV": 46, "1.5 eV": 43, "2 eV": 36, "3 eV": 23, "5 eV": 9.4}, "colour_CIELAB": {"L*": 84, "a*": -4, "b*": -1, "C*": 4}, "sunlight_absorbed_by_an_opaque_piece_percent": 38, "daylight_through_a_10_nm_film_percent": 8, "absorption_of_a_small_sphere_in_water_um2_per_um3": {"400 to 700 nm": 7.5, "700 to 1350 nm": 2.9}, "mean_interband_ε2_from_800_to_2500_nm": 44}, "ground_state": {"method": "r²SCAN", "program": "dft", "energy_above_hull_meV_per_atom": 0, "magnetic_order": "none"}, "notes_on_the_results": {"notes": ["The mean ε₁ first rises through zero at 0.42 eV, but with an ε₂ of 48 that is too damped to count as a plasmon. The lowest zero that is sharp, or has little loss, is the plasmon at 13.47 eV.", "Up to 8 eV, the mean ε₂ of the transitions between bands has local peaks of 51 at 0.7 eV, 46 at 1.3 eV and 52 at 2.2 eV. It is already over 1 at 0.3 eV, the lowest energy that is looked at, so no onset is given. A clear window, in which it stays under 1 just above the plasmon, is looked for only where the plasmon lies under 5 eV.", "Between 0.5 and 5 eV, a small sphere of it in water absorbs with its most prominent peak at 1.72 eV, where its cross-section for each volume is 4.8 μm² per μm³ and ε is 11 + 32i. By 5 eV that cross-section has risen further, to 55. The sphere's plasmon needs ε₁ near −3.5 and a small ε₂.", "The remaining notes are on the crystal's structure and ground state.", "Spin–orbit coupling takes the ground state's density of states at the Fermi level from 0.35 to 0.19 per eV per atom."]}, "run_times": {"this_property": ["r²SCAN single point with independent-particle optics (4 atoms, 1,024 k-points, 69 bands, k·p interpolation between the k-points): 28 s on 4 vCPUs (AMD EPYC)."]}}